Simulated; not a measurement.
{"formula": "CrPd6Cu5", "space_group": "Cmmm", "property": "altermagnetism and spin splitting", "method": {"name": "r²SCAN", "program": "dft", "known_error": "Its classing of a given order agreed with a second analysis for all 137 antiferromagnets in our tests, so it is as sure as the calculated order and structure."}, "notes": ["The remaining notes are on the crystal's structure and ground state.", "r²SCAN can give a metal moments that are too large, or that the real one lacks, and can choose the wrong order."], "structure": {"cell": {"a": 4.237, "b": 12.677, "c": 6.008}, "sites": [["Cr", "2a", 0, 0, 0], ["Pd", "4l", 0, 0.5, 0.2533], ["Pd", "8n", 0, 0.1672, 0.2514], ["Cu", "2d", 0, 0, 0.5], ["Cu", "4i", 0, 0.3331, 0], ["Cu", "4j", 0, 0.3338, 0.5]], "relaxed_in": "r²SCAN", "starting_structure": "a calculated one from the Alexandria database"}, "values": {"is_altermagnet": false, "largest_spin_moment_within_a_sphere_μB": 3.17}, "ground_state": {"method": "r²SCAN", "program": "dft", "energy_above_hull_meV_per_atom": 0, "magnetic_order": "antiferromagnetic"}, "notes_on_the_results": {"notes": ["In the calculated order, spins are opposed in all of the Cr–Cr pairs at 4.24 Å and in all at 6.01 Å. The real crystal's pattern can be another.", "It isn't an altermagnet, since a translation takes one spin's atoms to the other's, which makes the two spins' bands the same at every k-point. None of the orders that were searched is one."]}}